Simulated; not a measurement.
{"formula": "Sr4Rh2CuZn", "space_group": "P-6m2", "property": "orbital make-up of the electronic states", "method": {"name": "r²SCAN+rVV10, with Löwdin's projections of the states", "program": "our DFT code", "known_error": "In our tests on 61 crystals, our DFT code and VASP agreed within 0.05 eV on a centre and 1 point on a share nine times in ten, but another choice of orbitals often changes a share by 10 to 60% of itself, and typically moves a centre by 0.1 eV, or by 0.3 for an early metal's d and 0.7 for a metal's p."}, "notes": ["Our DFT code projects the states on free atoms' orbitals, made orthogonal by Löwdin's method, and our own script averages over energy, so counts and shares are approximate.", "A shell's centre is the mean energy of the middle 80% of its filled states, over all its element's atoms, and its marks are the means around their 10% and 90% points. Its count includes its share of the bonds, so a formally empty shell has one too.", "In our tests against measurement (in arXiv:1505.05245 and arXiv:2007.11150), r²SCAN put the d states of Zn and Cd 1.6 to 3.2 eV too high.", "Energies are from the Fermi level, and states are counted down to −12 eV, or −17 for Zn 3d. A shell may have gaps between its marks, so its centre is a mean and needn't be a level. Weight in a distant band can pull a mark far out, and the centre too.", "Densities of states are of both spins, and are converged to about 5%, except beside narrow peaks and in dips. Those at the Fermi level are averaged over about 0.1 eV, so beside a steep edge they take in its tail.", "The rest of the states lies in shells that aren't named, such as most elements' outer s, or in no orbital, as between the atoms. Most metals' empty p shells aren't projected on, so their neighbours' counts and shares take in part of that weight.", "The empty d shell of Sr is projected on for the shares, and not for the counts.", "The d shell of Sr is wide enough to take in part of the neighbours' states, so its weight at the Fermi level can be too high."], "values": {"filled_shells": {"Rh 4d": {"electrons_per_atom": 9.0, "centre_eV": -1.9, "lower_mark_eV": -3.3, "upper_mark_eV": -0.9}, "Cu 3d": {"electrons_per_atom": 9.8, "centre_eV": -2.96, "lower_mark_eV": -3.5, "upper_mark_eV": -1.5}, "Zn 3d": {"electrons_per_atom": 10.0, "centre_eV": -7.27, "lower_mark_eV": -7.4, "upper_mark_eV": -7.2}}, "states_at_the_fermi_level_per_eV_per_atom": 0.68, "mean_states_per_eV_per_atom_in_ranges_from_the_fermi_level": {"−1.5 to 0 eV": 0.77, "−0.3 to 0 eV": 0.59, "0 to 0.3 eV": 0.56, "0 to 1.5 eV": 0.73}, "shares_at_the_fermi_level_percent": {"Sr 4d": 42, "Rh 4d": 22, "Cu 3d": 4, "the rest": 31}, "states_at_the_fermi_level_per_eV_per_atom_of_its_element": {"Sr 4d": 0.58, "Rh 4d": 0.6, "Cu 3d": 0.23, "Zn 3d": 0.021}}, "structure": {"cell": {"a": 4.279, "c": 15.794}, "sites": [["Sr", "2g", 0, 0, 0.3713], ["Sr", "2h", "1/3", "2/3", 0.1233], ["Rh", "1e", "2/3", "1/3", 0], ["Rh", "1f", "2/3", "1/3", 0.5], ["Cu", "1a", 0, 0, 0], ["Zn", "1d", "1/3", "2/3", 0.5]], "relaxed_in": "r²SCAN+rVV10", "starting_structure": "a calculated one from the Open Quantum Materials Database"}, "ground_state": {"method": "r²SCAN+rVV10", "program": "our DFT code", "energy_above_hull_meV_per_atom": 3, "magnetic_order": "none"}, "notes_on_the_results": {"notes": ["Within 1.5 eV of the Fermi level the density of states, per eV and atom and averaged over about 0.1 eV, is highest (1.50) at −1.05 eV. It stays above half of that from −1.28 to −0.83 eV. Within 1.5 eV of the Fermi level it is lowest (0.38) at −0.35 eV."]}, "run_times": {"this_property": ["Our DFT code, r²SCAN+rVV10 single point with density of states, 2 runs (8 atoms, 300 k-points, 1,620-point k-mesh for the density of states): 30 to 31 s each on 16 vCPUs (AMD EPYC).", "Of these, the runs added for the analysis of the shells (methods run: r²SCAN+rVV10) used 8.0 vCPU-minutes.", "Of these, the runs added for the analysis of the Fermi level (methods run: r²SCAN+rVV10) used 8.3 vCPU-minutes.", "A calculation may also rest on runs that weren't added for it."]}}